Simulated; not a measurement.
{"formula": "CaRu4P12", "space_group": "Im-3", "property": "Mössbauer parameters", "of": {"nucleus": "99Ru"}, "method": {"name": "r²SCAN", "program": "dft", "known_error": "In our tests its isomer shifts missed 11 measured ones by 0.06 mm/s on average, of a range of 1.9."}, "notes": ["The parameters are for atoms at rest. Velocities are for the γ ray of 89.4 keV. The coupling is eQVzz, for the excited level's tabulated quadrupole moment Q of +231 mb (Stone, IAEA, INDC(NDS)-0833, 2021).", "The isomer shift is against Ru metal, from the density at the nucleus by a straight line that is fitted to the measured shifts of 11 sites. Four of those are complex ions, which we calculated in salts of our own choice. We haven't compared this nucleus's calculated couplings with measured ones."], "values": {"sites": {"Ru": {"isomer_shift_mm_per_s": -0.22, "quadrupole_coupling_mm_per_s": 0.75, "Vzz_1e21_V_per_m2": 9.71, "asymmetry": 0, "Vzz_axis": "along ⟨111⟩"}}}, "structure": {"cell": {"a": 8.059}, "sites": [["Ca", "2a", 0, 0, 0], ["Ru", "8c", 0.25, 0.25, 0.25], ["P", "24g", 0, 0.1426, 0.3589]], "relaxed_in": "r²SCAN", "starting_structure": "a calculated one from the Alexandria database"}, "ground_state": {"method": "r²SCAN", "program": "dft", "energy_above_hull_meV_per_atom": 29, "magnetic_order": "none"}, "notes_on_the_results": {"notes": ["By Löwdin's projections, Ru's d orbitals hold 7.50 electrons, and dxy + dx²−y² − (dxz + dyz)/2 − dz² is −0.07, with z along the axis of Vzz. These counts move charge from anions to cations, so they compare only between sites with like neighbours, and to about 0.03 electron. A positive imbalance makes Vzz more positive, but uneven p orbitals, which aren't counted, often outweigh it."]}, "run_times": {"this_property": ["r²SCAN single point with electric field gradients (17 atoms, 9×9×9 k-mesh): 9 s on 16 vCPUs (AMD EPYC).", "r²SCAN single point with electric field gradients (17 atoms, 7×7×7 k-mesh): 12 s on 4 vCPUs (AMD EPYC).", "r²SCAN single point (17 atoms, 7×7×7 k-mesh): 24 s on 4 vCPUs (AMD EPYC).", "Together these used 4.8 vCPU-minutes."]}}